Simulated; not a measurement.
{"formula": "LiAc2WO6", "space_group": "P2_1/c", "property": "refractive index and optical absorption", "method": {"name": "r²SCAN+U by independent particles, moved to HSE06's gap, without excitons, local fields, phonons or spin–orbit coupling", "program": "dft", "known_error": "We have no test on magnets, and in our tests on 54 other crystals with direct gaps over 1.2 eV, it missed the refractive index measured below the gap by 3% on average."}, "notes": ["In a magnet one shift for all transitions is crude, and those within an ion's own shell, which colour many such crystals, are missing. If p, d or f levels of W form a band edge, spin–orbit coupling mixes them, which can brighten a weak or forbidden transition, though not one that parity forbids, and can shrink the spread between polarisations.", "Spin–orbit coupling, which is left out, may change the gap and this spectrum.", "The onsets share the error of HSE06's gap. In our one test on a magnet of a 4d or 5d metal HSE06's gap was about 2 eV wider than the measured one, and in 44 magnetic insulators of 3d metals it missed by 0.7 eV on average.", "Coordinates of k are in the reciprocal axes of the conventional cell.", "The remaining notes are on the crystal's structure and ground state.", "The gap in r²SCAN+U may be too narrow, but a U on Mo or W can also open a gap in a crystal that is really a metal.", "The magnetic orders were compared without spin–orbit coupling, which is strong on W, and can change which is lowest.", "r²SCAN+U can choose the wrong magnetic order, or give one to a crystal that really has none.", "A U can give moments to a compound with one d electron that really has none, as it does the metal SrVO₃, and VO₂, whose ions really pair."], "caution": "Some of these results are doubtful; see the notes after them.", "values": {"refractive_index_at_long_wavelengths": 2.22, "electronic_permittivity": 4.92, "refractive_index_at_589_nm": 2.34, "refractive_index_at_589_nm_by_polarisation": {"along b": 2.22, "at 7° from a": 2.3, "nearly perpendicular to the ab plane": 2.49}, "birefringence_at_long_wavelengths": 0.021, "birefringence_at_589_nm": 0.274, "abbe_number": null, "onset_of_direct_absorption_at_1_per_μm_eV": 1.71, "onset_above_band_gap_eV": 0.11, "onset_of_direct_absorption_at_10_per_μm_eV": 4.28, "direct_absorption_at_589_nm_per_μm": 0.9, "efficiency_of_an_ideal_solar_cell_0.5_μm_thick_by_direct_absorption_percent": 16.9}, "structure": {"cell": {"a": 5.773, "b": 5.661, "c": 9.935, "beta": 125.59}, "sites": [["Li", "2a", 0, 0, 0], ["Ac", "4e", 0.2454, 0.0345, 0.7491], ["W", "2d", 0.5, 0, 0.5], ["O", "4e", 0.1932, 0.2045, 0.467], ["O", "4e", 0.2517, 0.7287, 0.4594], ["O", "4e", 0.3298, 0.001, 0.2601]], "relaxed_in": "r²SCAN+U (U = 3 eV on W)", "starting_structure": "a calculated one from the Alexandria database"}, "ground_state": {"method": "r²SCAN+U", "program": "dft", "energy_above_hull_meV_per_atom": 0, "magnetic_order": "antiferromagnetic"}, "notes_on_the_results": {"notes": ["Every transition is moved down by 0.14 eV, which makes the least direct gap 1.69 eV, as in HSE06. The band gap in HSE06 is 1.60 eV, and without phonons nothing is absorbed between the two.", "The transition across r²SCAN+U's least direct gap, at the zone-boundary point k = (0.5, 0.5, −0.5), is forbidden or nearly so: its Kane energy 2|p|²/m is under 0.01 eV. The first transition at that point whose mean Kane energy is 1 eV or more lies 2.87 eV higher.", "Some polarisation reaches 1 per μm at 1.70 eV, and at 2.15 eV all of them do, a spread of 0.44 eV. The first polarisation lies along b and the last along b, 0° apart. In between, the strongest absorption falls back to 0.12 per μm, at 2.03 eV.", "Up to 9 eV, the mean ε₂, smoothed by 0.1 eV, has peaks of 0.69 at 1.8 eV, 0.54 at 2.2 eV, 0.25 at 2.7 eV and 4.4 at 5.3 eV.", "Light of 589 nm lies above the direct gap, so the index there is the real part of a complex one, which we haven't tested and which can change fast with the wavelength. The mean index rises by 0.0496 from 656 to 486 nm, for an Abbe number of 27.1, which doesn't count, since the crystal absorbs at or near those wavelengths.", "Sunlight (AM1.5G) offers 25.4 mA/cm² above the band gap of 1.60 eV, of which a film 500 nm thick on a mirror, with no reflection at its front, absorbs 14.2 by direct transitions. With only the radiative loss of a perfect absorber with that gap, a film's efficiency would be 16.9%.", "HSE06 can hold up moments and open a false gap in a compound of a 4d or 5d metal that is really a metal, as many ruthenates and molybdates are.", "The remaining notes are on the crystal's structure and ground state.", "The lowest calculated mixture of competing phases rests on the fitted energy of W, with which that metal's compounds are usually off by 0.1 eV for each of its atoms, and seldom by over 0.3. Alloys and other metal-rich compounds of W are left out in r²SCAN+U, and one of them might lower the mixture."]}, "run_times": {"this_property": ["HSE06 single point with band energies, 2 runs (20 atoms, 36 k-points, bands at 9 k-points, spin-polarised): 52 s to 1.7 min each on 32 vCPUs.", "PBEsol+U single point, 2 runs (20 atoms, 12 k-points, spin-polarised): 18 to 24 s each on 4 vCPUs.", "PBEsol+U search for the lowest filling of the orbitals (20 atoms, 12 k-points, spin-polarised, light settings): 79 s on 4 vCPUs (Intel Xeon).", "r²SCAN+U single point with independent-particle optics, 2 runs (20 atoms, 150 k-points, spin-polarised): 2.4 min (1 k-point for the optics, 87 empty bands) and 42 min (116 empty bands, k·p interpolation between the k-points) on 16 vCPUs (Intel Xeon).", "Together these used 13 vCPU-hours."]}}